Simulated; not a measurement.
{"material": "amorphous SiO₂/largely crystalline HfO₂ with an oxide layer of 50% Ce and 50% Sc", "family": "dipole layers between amorphous silica and largely crystalline hafnia", "design": {"dopant": "Sc", "codopant": "Ce", "share": 50}, "added_cations_1e14_per_cm2": {"Ce": 3.63, "Sc": 3.63}, "method": "Learned potentials made this structure. NEP89 quenched the two films, and PET-MAD relaxed them, and then, with every mass set to 25 u, melted the middle of the stack at 5000 K, held it at 3200 K for 4.5 ps, cooled it to 1400 K in 9 ps and then to 100 K, and relaxed it. r²SCAN at 500 eV (PAW, Γ point, dipole correction) then relaxed it for up to 12 steps, towards 0.12 eV/Å. Atoms tagged 0 stayed where the potentials put them, and those tagged 2 moved as one body. The undoped stacks' and crystalline oxides' values were calculated beforehand in the DFT code, with the same PAW files. A threshold shift is the vacuum step of a blank, which is the same stack with a layer of HfO₂, less this stack's.", "check_against_measurements": "This method missed its check: for six elements, differences between mean shifts were 0.32 V off, where 0.25 was allowed and predicting no change gives 0.44. That supports a large change's direction, and not its size. The other quantities are unchecked. No measured shift was compared for Ce. Measured with Sc alone, in other stacks: −0.05 V for a whole film of its oxide, with fixed charge taken out (Adachi et al., ECS Transactions 11(4), 157, 2007).", "limits": "There is no silicon channel, gate metal or fixed charge, and the layer was put at the interface by hand. The potentials have no explicit long-range electrostatics. PET-MAD's energies favour large dipoles more than r²SCAN's do, so it probably exaggerates differences between layers. The slab's free faces can set its gap. The melt's height is fixed by an assumed volume for each oxide, which the added thickness mostly repeats.", "note": "This is one small glass. Its step scatters from glass to glass by 0.6 to 1.2 V, depending on the layer, so only the mean of many is a prediction. A state's shares are as the DFT code divides it among the atoms, and another division would give other shares.", "zero_of_the_shifts": "The blank only adds HfO₂ to HfO₂, which should shift nothing, yet its vacuum step lies 0.26 ± 0.05 V from that of the stack with no layer, for an unknown cause. So the zero of these shifts is unsure by about that much, and those from the blank were mostly more negative than the measured ones.", "threshold_shift_of_all_cells_V": {"mean": -0.417, "standard_error": 0.062, "cells": 126, "mean_from_the_stack_with_no_layer": -0.152}, "r2SCAN": {"vacuum_step_hafnia_less_silica_eV": -2.388, "slab_gap_eV": 1.254, "highest_filled_state_shares": {"O": 0.9, "Si": 0.01, "Hf": 0.02, "Sc": 0.01, "Ce": 0.06}, "lowest_empty_state_shares": {"O": 0.04, "Si": 0.0, "Hf": 0.0, "Sc": 0.0, "Ce": 0.96}, "threshold_shift_V": 0.927, "largest_force_left_eV_per_angstrom": 0.208, "dopants": {"Ce": {"effective_coordination_number": 5.05, "oxygen_bond_angstrom": 2.242, "share_of_its_oxygens_on_Si": 0.25, "share_of_its_oxygens_on_Hf": 0.8}, "Sc": {"effective_coordination_number": 4.29, "oxygen_bond_angstrom": 2.057, "share_of_its_oxygens_on_Si": 0.5, "share_of_its_oxygens_on_Hf": 0.56}}, "Si_O_Si_bridges": 39, "oxygens_on_one_Si": 18, "O_O_bonds": 0}, "structure_from_the_learned_potentials": {"cell_angstrom": [10.5, 10.5, 29.0], "elements": "O Si O O O O O O O O O O O Si Si Si O O Si Si O O O O Si Si O Si Si O Si O Si O O O O Si O Si Si O O O Si O O O O O Si O O O O O O O Si O Si O Si O O Si Si Si Si O O O Hf O O Hf Hf O O O O O O O O O O O O Hf O O O Hf O Hf O O O O O O Hf O Hf O O Hf Hf Hf O O Hf O O O Hf Hf O O O O Hf O Hf Hf O Hf O Hf O Hf O O Hf Hf O O O Hf O O O Hf O Sc Ce Ce O Ce O O O Sc Ce O O O O Sc O O Sc O O O", "tags": "0110011100010000110011011111000110010011100000101001011000011110001100111112112222211121222111121121222111221121222211221121212211222112221112121111111111111111111111", "positions_angstrom": [[9.02, 7.674, 6.154], [5.907, 10.071, 13.403], [3.578, 7.732, 10.498], [6.569, 7.898, 8.764], [5.704, 0.952, 7.806], [10.474, 4.634, 15.386], [7.033, 5.311, 12.852], [2.48, 1.497, 10.168], [7.184, 9.766, 6.216], [5.627, 4.313, 5.588], [6.888, 3.154, 7.473], [0.21, 2.066, 11.412], [9.786, 10.264, 6.114], [10.114, 6.482, 6.492], [3.222, 9.884, 6.434], [6.782, 3.162, 5.844], [7.471, 9.852, 13.109], [9.591, 4.205, 10.219], [4.653, 4.762, 6.854], [9.652, 3.538, 6.128], [5.747, 5.955, 10.48], [0.776, 7.429, 10.609], [3.261, 10.345, 7.986], [2.34, 3.438, 12.007], [5.69, 5.709, 12.067], [2.098, 7.911, 9.811], [1.846, 9.506, 9.818], [4.072, 8.186, 11.976], [9.175, 4.836, 8.75], [6.327, 1.685, 5.354], [5.993, 0.391, 6.282], [1.273, 9.501, 14.684], [10.002, 8.126, 11.388], [0.166, 2.249, 5.987], [3.303, 5.57, 6.429], [8.227, 2.1, 11.561], [5.41, 5.811, 7.82], [2.508, 6.942, 6.846], [5.014, 9.506, 12.119], [3.224, 4.212, 13.12], [7.746, 8.837, 9.469], [2.224, 7.022, 8.439], [3.272, 8.268, 6.354], [9.987, 6.098, 8.084], [8.67, 9.215, 6.644], [1.891, 0.118, 5.813], [8.631, 7.934, 10.503], [4.352, 3.371, 7.69], [2.706, 8.403, 12.778], [10.084, 5.055, 5.682], [0.534, 0.724, 6.516], [0.351, 7.232, 15.333], [1.067, 7.062, 6.135], [2.167, 0.907, 12.81], [2.568, 5.54, 13.782], [8.748, 9.251, 8.266], [8.274, 3.358, 5.273], [9.363, 3.619, 7.712], [5.638, 2.512, 8.279], [1.9, 9.925, 18.108], [1.54, 0.556, 14.281], [4.968, 7.022, 12.681], [9.494, 3.184, 11.49], [4.597, 10.316, 5.714], [0.81, 0.624, 8.146], [6.348, 6.304, 9.019], [1.821, 1.955, 11.607], [4.971, 8.447, 16.091], [2.168, 0.381, 9.036], [7.698, 5.417, 9.014], [5.931, 7.275, 16.589], [9.589, 3.898, 12.944], [10.443, 5.946, 16.936], [3.228, 6.298, 19.478], [9.695, 1.022, 19.442], [1.91, 0.847, 23.295], [1.844, 7.917, 19.388], [9.384, 9.832, 17.292], [3.658, 7.246, 23.726], [3.658, 10.053, 23.667], [7.157, 10.055, 23.675], [7.16, 1.996, 23.725], [3.659, 4.803, 23.672], [0.049, 1.262, 14.25], [7.155, 3.243, 20.041], [4.7, 4.44, 12.422], [8.899, 4.85, 21.719], [3.658, 8.788, 20.077], [8.908, 7.571, 21.911], [8.908, 0.849, 23.297], [5.407, 10.098, 21.714], [7.088, 8.801, 20.107], [3.591, 3.208, 14.344], [5.009, 5.43, 19.765], [0.572, 6.222, 19.836], [1.909, 6.098, 23.299], [4.73, 9.507, 17.386], [9.217, 4.855, 18.35], [8.898, 10.098, 21.713], [5.652, 1.186, 13.08], [7.157, 4.806, 23.68], [5.408, 4.85, 21.718], [5.41, 0.848, 23.299], [8.559, 6.398, 16.154], [5.912, 2.371, 18.651], [1.719, 4.827, 17.519], [3.659, 1.994, 23.725], [0.16, 3.434, 22.199], [2.106, 7.451, 14.357], [1.834, 4.619, 19.519], [1.906, 4.845, 21.717], [0.312, 3.321, 20.045], [3.661, 8.683, 22.196], [1.91, 2.319, 21.908], [5.409, 7.571, 21.914], [1.906, 10.094, 21.712], [3.365, 0.706, 17.274], [8.969, 2.806, 18.671], [0.157, 10.053, 23.665], [0.16, 7.246, 23.725], [6.86, 6.092, 19.512], [0.255, 9.059, 20.098], [0.16, 8.683, 22.195], [7.97, 1.806, 14.363], [7.159, 3.439, 22.202], [8.778, 9.666, 19.152], [7.16, 7.247, 23.727], [3.66, 3.434, 22.199], [5.212, 4.445, 18.072], [9.528, 2.832, 15.2], [0.161, 1.994, 23.724], [8.908, 6.1, 23.302], [5.411, 2.321, 21.913], [9.964, 2.39, 17.034], [8.834, 6.165, 19.821], [5.41, 6.099, 23.303], [8.909, 2.322, 21.911], [0.158, 4.804, 23.67], [4.746, 2.149, 16.812], [5.404, 9.757, 19.46], [4.387, 0.965, 19.199], [1.909, 7.568, 21.909], [5.365, 4.732, 15.512], [7.158, 8.688, 22.199], [7.868, 4.19, 15.208], [0.49, 9.12, 16.584], [1.29, 0.969, 19.717], [8.977, 5.88, 14.021], [5.725, 2.524, 9.866], [6.285, 3.111, 14.211], [6.962, 0.543, 18.892], [7.126, 10.143, 10.143], [2.416, 1.059, 15.555], [9.054, 0.497, 12.847], [3.566, 3.998, 16.367], [10.098, 9.658, 11.869], [5.43, 9.452, 14.838], [3.511, 7.84, 15.665], [2.246, 2.124, 18.252], [6.455, 1.184, 11.048], [1.184, 7.506, 17.597], [3.682, 3.777, 20.122], [6.828, 5.478, 16.767], [7.379, 2.889, 17.456], [9.042, 7.662, 18.689], [9.902, 7.161, 12.699]]}, "structure_after_r2SCAN": {"cell_angstrom": [10.5, 10.5, 29.0], "elements": "O Si O O O O O O O O O O O Si Si Si O O Si Si O O O O Si Si O Si Si O Si O Si O O O O Si O Si Si O O O Si O O O O O Si O O O O O O O Si O Si O Si O O Si Si Si Si O O O Hf O O Hf Hf O O O O O O O O O O O O Hf O O O Hf O Hf O O O O O O Hf O Hf O O Hf Hf Hf O O Hf O O O Hf Hf O O O O Hf O Hf Hf O Hf O Hf O Hf O O Hf Hf O O O Hf O O O Hf O Sc Ce Ce O Ce O O O Sc Ce O O O O Sc O O Sc O O O", "tags": "0110011100010000110011011111000110010011100000101001011000011110001100111112112222211121222111121121222111221121222211221121212211222112221112121111111111111111111111", "positions_angstrom": [[9.02, 7.674, 6.154], [5.897, 10.081, 13.341], [3.599, 7.728, 10.463], [6.569, 7.898, 8.764], [5.704, 0.952, 7.806], [10.317, 4.951, 15.226], [6.928, 5.3, 12.776], [2.458, 1.597, 10.05], [7.184, 9.766, 6.216], [5.627, 4.313, 5.588], [6.888, 3.154, 7.473], [0.138, 2.104, 11.341], [9.786, 10.264, 6.114], [10.114, 6.482, 6.492], [3.222, 9.884, 6.434], [6.782, 3.162, 5.844], [7.478, 9.877, 13.145], [9.566, 4.234, 10.223], [4.653, 4.762, 6.854], [9.652, 3.538, 6.128], [5.687, 5.932, 10.451], [0.766, 7.473, 10.515], [3.261, 10.345, 7.986], [2.218, 3.607, 11.739], [5.565, 5.737, 12.034], [2.127, 7.935, 9.779], [1.905, 9.537, 9.867], [4.098, 8.284, 11.898], [9.175, 4.836, 8.75], [6.327, 1.685, 5.354], [5.993, 0.391, 6.282], [0.9, 9.657, 14.229], [10.038, 8.204, 11.314], [0.166, 2.249, 5.987], [3.303, 5.57, 6.429], [8.148, 2.132, 11.579], [5.41, 5.811, 7.82], [2.508, 6.942, 6.846], [5.119, 9.562, 11.958], [2.947, 4.423, 12.928], [7.764, 8.81, 9.465], [2.224, 7.022, 8.439], [3.272, 8.268, 6.354], [9.987, 6.098, 8.084], [8.67, 9.215, 6.644], [1.891, 0.118, 5.813], [8.621, 7.89, 10.539], [4.352, 3.371, 7.69], [2.76, 8.681, 12.662], [10.084, 5.055, 5.682], [0.534, 0.724, 6.516], [0.128, 7.512, 15.273], [1.067, 7.062, 6.135], [2.207, 1.073, 12.629], [2.31, 5.852, 13.271], [8.748, 9.251, 8.266], [8.274, 3.358, 5.273], [9.363, 3.619, 7.712], [5.638, 2.512, 8.279], [1.9, 10.072, 17.997], [1.486, 0.657, 14.017], [4.961, 7.113, 12.643], [9.418, 3.206, 11.464], [4.597, 10.316, 5.714], [0.81, 0.624, 8.146], [6.348, 6.304, 9.019], [1.762, 2.089, 11.437], [4.629, 8.39, 15.825], [2.168, 0.381, 9.036], [7.698, 5.417, 9.014], [5.49, 7.116, 16.263], [9.497, 3.972, 12.897], [10.282, 6.262, 16.846], [3.148, 6.44, 19.216], [9.63, 1.186, 19.218], [1.807, 0.986, 23.031], [1.768, 8.115, 19.193], [9.515, 10.056, 17.05], [3.556, 7.385, 23.462], [3.556, 10.192, 23.403], [7.055, 10.194, 23.411], [7.058, 2.136, 23.461], [3.556, 4.943, 23.408], [0.118, 1.549, 14.099], [7.053, 3.315, 19.776], [4.526, 4.523, 12.45], [8.796, 4.989, 21.455], [3.605, 8.904, 19.849], [8.805, 7.711, 21.647], [8.806, 0.989, 23.033], [5.305, 10.237, 21.45], [7.089, 8.801, 19.838], [2.878, 3.521, 14.28], [4.872, 5.484, 19.485], [0.429, 6.424, 19.6], [1.807, 6.237, 23.035], [4.618, 9.416, 17.192], [9.074, 5.059, 18.214], [8.795, 10.238, 21.449], [5.634, 1.198, 13.074], [7.054, 4.945, 23.416], [5.305, 4.989, 21.454], [5.308, 0.988, 23.035], [8.307, 6.559, 15.935], [5.914, 2.387, 18.35], [1.562, 5.004, 17.304], [3.556, 2.133, 23.461], [0.057, 3.574, 21.935], [1.68, 7.647, 13.902], [1.687, 4.871, 19.291], [1.804, 4.985, 21.453], [0.268, 3.442, 19.772], [3.558, 8.823, 21.932], [1.807, 2.458, 21.644], [5.306, 7.71, 21.65], [1.804, 10.234, 21.448], [3.431, 0.675, 17.025], [8.946, 3.019, 18.458], [0.054, 10.193, 23.401], [0.057, 7.385, 23.461], [6.686, 6.19, 19.102], [0.115, 9.193, 19.84], [0.057, 8.822, 21.931], [8.035, 1.866, 14.319], [7.056, 3.579, 21.938], [8.753, 9.824, 18.823], [7.058, 7.387, 23.464], [3.557, 3.574, 21.935], [5.111, 4.409, 17.844], [9.548, 3.046, 15.036], [0.058, 2.134, 23.46], [8.805, 6.239, 23.038], [5.309, 2.461, 21.649], [10.052, 2.676, 16.894], [8.604, 6.46, 19.579], [5.307, 6.238, 23.039], [8.806, 2.462, 21.647], [0.055, 4.943, 23.406], [4.743, 2.114, 16.52], [5.368, 9.772, 19.219], [4.396, 0.996, 18.93], [1.806, 7.708, 21.646], [5.214, 4.557, 15.282], [7.056, 8.828, 21.935], [7.809, 4.304, 15.082], [0.604, 9.322, 16.301], [1.24, 1.19, 19.377], [8.849, 6.076, 13.918], [5.714, 2.516, 9.87], [6.371, 3.154, 14.015], [6.933, 0.522, 18.585], [7.188, 10.132, 10.134], [2.412, 0.804, 15.34], [9.065, 0.53, 12.821], [3.385, 3.956, 16.27], [10.044, 9.768, 11.679], [5.281, 9.401, 14.678], [3.094, 8.055, 15.386], [2.299, 2.22, 17.848], [6.405, 1.117, 10.994], [1.163, 7.702, 17.421], [3.506, 3.893, 19.86], [6.628, 5.488, 16.523], [7.387, 2.915, 17.198], [9.005, 7.762, 18.258], [10.212, 7.37, 12.733]]}, "run_times": ["melt and quench of 2 cells with the learned potential PET-MAD, 64 runs (166 atoms): 2,159 to 4,455 s each on 4 vCPUs (AMD EPYC, Intel Xeon).", "r²SCAN relaxation, 127 runs (166 atoms): 387 to 5,953 s each on 16 vCPUs (AMD EPYC, Intel Xeon).", "HSE06 single point, 4 runs (166 atoms): 468 to 1,099 s each on 16 vCPUs (AMD EPYC, Intel Xeon)."]}